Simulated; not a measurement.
{"material": "amorphous Si₀.₇B₀.₃O₁.₈₅ on GaN", "family": "amorphous insulators on GaN and silicon carbide", "design": {"channel": "GaN", "host": "Si", "guest": "B", "share": 0.3, "nitrogen": 0}, "what": "one periodic stack of amorphous Si₀.₇B₀.₃O₁.₈₅ and GaN(0001), with two interfaces", "formula": "Ga120B14H18N120O94Si32", "method": "Quenched from the melt with the learned potential PET-MAD, and partly relaxed in r²SCAN with the channel's inner planes held. The barriers use this stack's line-up, HSE06 edges for the channel, and dielectric-dependent PBE0 edges for the vibrating glass. The channel is two mirrored halves, whose backs are capped with hydrogen and face each other across a gap.", "check_against_measurements": {"summary": "Barriers for holes were compared with 18 photoemission values from three groups, mostly of simple oxides on GaN. A change of insulator within one group's values was 0.63 eV off, against 1.03 eV for predicting no change, but among the metal oxides alone it was hardly better than predicting no change. Barriers for electrons failed the same check (1.6 eV off, no better than no change), and oxynitrides, the interface's own dipole and the other properties are unchecked.", "properties": {"barrier for holes": {"bar": "missed, with an error in a change of 0.63 eV, where 0.5 was allowed and predicting no change gives 1.03", "least_change_taken_as_resolved": "0.65 eV"}}, "failed": {"barrier for electrons": "an error in a change of 1.63 eV, against a bar of 0.50 and 1.60 for predicting no change"}}, "known_limit": "Against 12 measured cases on GaN and SiC, ten of this method's conduction edges were within about 0.8 eV, as often high as low. MgO's was about 3 eV too low, and that of an oxide of Al and Ti 1.5 eV too high. So a change in the barrier for electrons between insulators was no better than predicting none.", "caveats": ["By our own rule, a cell is partly crystallised if its cations' strongest Bragg peak is over half a perfect crystal's. Glassy ones have 0.15 to 0.4 of it, and some lie between.", "The hybrid's gaps of these glasses can miss those of real films by about 2 eV either way. Silica's is 9.9 eV against a measured 8.9 (Afanas'ev and Stesmans, 2000), and MgO's barriers on GaN are 2.3 eV for holes and 0.1 for electrons, against a measured 1.2 and 2.8 (Supardan and colleagues, 2019)."], "against_photoemission": "This very pair wasn't compared. In the check's SiO₂ on GaN, the barrier for holes is within 0.1 eV of the median of 2 series of measurements (whose values span 1.2 eV). This design may miss by another amount.", "quench_ps": 13.8, "partly_crystallised": false, "strongest_bragg_peak_of_the_cations": 0.155, "barriers_ev": {"electrons": 4.73, "holes": 2.391}, "r2scan_gap_at_one_k_point_ev": 2.011, "largest_force_left_ev_angstrom": 0.035, "structure_from_learned_potential": {"lattice_angstrom": [[9.567, 5.524, 0.0], [-9.567, 5.524, 0.0], [0.0, 0.0, 48.395]], "sites_fractional": [["Ga", 0.9858, 0.4887, 0.5766], ["Ga", 0.1776, 0.8368, 0.5792], ["Ga", 0.0003, 0.9995, 0.5772], ["Ga", 0.1678, 0.3336, 0.58], ["Ga", 0.3293, 0.6592, 0.5836], ["Ga", 0.3412, 0.1739, 0.5777], ["Ga", 0.5081, 0.5017, 0.5811], ["Ga", 0.6644, 0.829, 0.5801], ["Ga", 0.4931, 0.9917, 0.5836], ["Ga", 0.6752, 0.3348, 0.5779], ["Ga", 0.8342, 0.6723, 0.5801], ["Ga", 0.8302, 0.1643, 0.576], ["N", 0.1613, 0.6585, 0.5682], ["N", 0.3387, 0.0063, 0.5655], ["N", 0.1683, 0.1672, 0.5663], ["N", 0.3359, 0.4971, 0.5679], ["N", 0.494, 0.8282, 0.5688], ["N", 0.5103, 0.3392, 0.5656], ["N", 0.6686, 0.6687, 0.5651], ["N", 0.8317, 0.996, 0.5658], ["N", 0.6578, 0.1561, 0.566], ["N", 0.834, 0.5089, 0.5649], ["N", 0.0068, 0.8353, 0.5671], ["N", 0.0001, 0.3318, 0.5651], ["Ga", 0.167, 0.6659, 0.5267], ["Ga", 0.3351, 0.0014, 0.5259], ["Ga", 0.1673, 0.1671, 0.5259], ["Ga", 0.3346, 0.5003, 0.5272], ["Ga", 0.4989, 0.8331, 0.5275], ["Ga", 0.5018, 0.3353, 0.5258], ["Ga", 0.6666, 0.6666, 0.526], ["Ga", 0.8322, 0.9982, 0.5255], ["Ga", 0.6635, 0.1642, 0.526], ["Ga", 0.833, 0.5017, 0.5252], ["Ga", 0.0007, 0.8327, 0.5262], ["Ga", 0.0008, 0.3334, 0.5251], ["N", 0.0, 0.5, 0.5129], ["N", 0.1667, 0.8333, 0.5129], ["N", 0.0, 0.0, 0.5129], ["N", 0.1667, 0.3333, 0.5129], ["N", 0.3333, 0.6667, 0.5129], ["N", 0.3333, 0.1667, 0.5129], ["N", 0.5, 0.5, 0.5129], ["N", 0.6667, 0.8333, 0.5129], ["N", 0.5, 0.0, 0.5129], ["N", 0.6667, 0.3333, 0.5129], ["N", 0.8333, 0.6667, 0.5129], ["N", 0.8333, 0.1667, 0.5129], ["Ga", 0.0, 0.5, 0.4724], ["Ga", 0.1667, 0.8333, 0.4724], ["Ga", 0.0, 0.0, 0.4724], ["Ga", 0.1667, 0.3333, 0.4724], ["Ga", 0.3333, 0.6667, 0.4724], ["Ga", 0.3333, 0.1667, 0.4724], ["Ga", 0.5, 0.5, 0.4724], ["Ga", 0.6667, 0.8333, 0.4724], ["Ga", 0.5, 0.0, 0.4724], ["Ga", 0.6667, 0.3333, 0.4724], ["Ga", 0.8333, 0.6667, 0.4724], ["Ga", 0.8333, 0.1667, 0.4724], ["N", 0.1667, 0.6667, 0.4592], ["N", 0.3333, 1.0, 0.4592], ["N", 0.1667, 0.1667, 0.4592], ["N", 0.3333, 0.5, 0.4592], ["N", 0.5, 0.8333, 0.4592], ["N", 0.5, 0.3333, 0.4592], ["N", 0.6667, 0.6667, 0.4592], ["N", 0.8333, 1.0, 0.4592], ["N", 0.6667, 0.1667, 0.4592], ["N", 0.8333, 0.5, 0.4592], ["N", 0.0, 0.8333, 0.4592], ["N", 1.0, 0.3333, 0.4592], ["Ga", 0.1667, 0.6667, 0.4188], ["Ga", 0.3333, 1.0, 0.4188], ["Ga", 0.1667, 0.1667, 0.4188], ["Ga", 0.3333, 0.5, 0.4188], ["Ga", 0.5, 0.8333, 0.4188], ["Ga", 0.5, 0.3333, 0.4188], ["Ga", 0.6667, 0.6667, 0.4188], ["Ga", 0.8333, 1.0, 0.4188], ["Ga", 0.6667, 0.1667, 0.4188], ["Ga", 0.8333, 0.5, 0.4188], ["Ga", 0.0, 0.8333, 0.4188], ["Ga", 1.0, 0.3333, 0.4188], ["N", 0.0, 0.5, 0.4055], ["N", 0.1667, 0.8333, 0.4055], ["N", 0.0, 0.0, 0.4055], ["N", 0.1667, 0.3333, 0.4055], ["N", 0.3333, 0.6667, 0.4055], ["N", 0.3333, 0.1667, 0.4055], ["N", 0.5, 0.5, 0.4055], ["N", 0.6667, 0.8333, 0.4055], ["N", 0.5, 0.0, 0.4055], ["N", 0.6667, 0.3333, 0.4055], ["N", 0.8333, 0.6667, 0.4055], ["N", 0.8333, 0.1667, 0.4055], ["Ga", 0.0, 0.5, 0.3651], ["Ga", 0.1667, 0.8333, 0.3651], ["Ga", 0.0, 0.0, 0.3651], ["Ga", 0.1667, 0.3333, 0.3651], ["Ga", 0.3333, 0.6667, 0.3651], ["Ga", 0.3333, 0.1667, 0.3651], ["Ga", 0.5, 0.5, 0.3651], ["Ga", 0.6667, 0.8333, 0.3651], ["Ga", 0.5, 0.0, 0.3651], ["Ga", 0.6667, 0.3333, 0.3651], ["Ga", 0.8333, 0.6667, 0.3651], ["Ga", 0.8333, 0.1667, 0.3651], ["N", 0.1667, 0.6667, 0.3519], ["N", 0.3333, 1.0, 0.3519], ["N", 0.1667, 0.1667, 0.3519], ["N", 0.3333, 0.5, 0.3519], ["N", 0.5, 0.8333, 0.3519], ["N", 0.5, 0.3333, 0.3519], ["N", 0.6667, 0.6667, 0.3519], ["N", 0.8333, 1.0, 0.3519], ["N", 0.6667, 0.1667, 0.3519], ["N", 0.8333, 0.5, 0.3519], ["N", 0.0, 0.8333, 0.3519], ["N", 1.0, 0.3333, 0.3519], ["H", 0.3333, 1.0, 0.3308], ["H", 0.1667, 0.1667, 0.3308], ["H", 0.3333, 0.5, 0.3308], ["H", 0.5, 0.8333, 0.3308], ["H", 0.6667, 0.6667, 0.3308], ["H", 0.6667, 0.1667, 0.3308], ["H", 0.8333, 0.5, 0.3308], ["H", 0.0, 0.8333, 0.3308], ["H", 1.0, 0.3333, 0.3308], ["Ga", 0.9964, 0.4971, 0.9999], ["Ga", 0.1716, 0.834, 0.0011], ["Ga", 0.0071, 0.0007, 0.9986], ["Ga", 0.1669, 0.3292, 0.0001], ["Ga", 0.3369, 0.668, 0.0056], ["Ga", 0.3322, 0.1637, 0.0048], ["Ga", 0.5148, 0.4958, 0.0006], ["Ga", 0.6672, 0.834, 0.996], ["Ga", 0.5038, 0.0079, 0.998], ["Ga", 0.6626, 0.3451, 0.0016], ["Ga", 0.8415, 0.6734, 0.9987], ["Ga", 0.838, 0.1718, 0.0011], ["N", 0.1677, 0.6636, 0.0133], ["N", 0.3393, 0.9973, 0.0151], ["N", 0.164, 0.1643, 0.0147], ["N", 0.3421, 0.5004, 0.0107], ["N", 0.5036, 0.8397, 0.0116], ["N", 0.4945, 0.3291, 0.0171], ["N", 0.6713, 0.6723, 0.0119], ["N", 0.8355, 0.9988, 0.0109], ["N", 0.6664, 0.1737, 0.012], ["N", 0.8341, 0.5052, 0.0138], ["N", 0.0073, 0.8377, 0.0138], ["N", 0.0057, 0.3379, 0.0141], ["Ga", 0.1652, 0.6663, 0.0541], ["Ga", 0.3346, 0.9991, 0.0544], ["Ga", 0.1652, 0.1654, 0.0543], ["Ga", 0.3344, 0.4981, 0.0537], ["Ga", 0.5027, 0.8365, 0.0534], ["Ga", 0.4997, 0.3329, 0.0558], ["Ga", 0.6682, 0.6684, 0.0528], ["Ga", 0.8341, 0.9993, 0.0525], ["Ga", 0.6658, 0.1676, 0.0532], ["Ga", 0.8336, 0.5013, 0.0537], ["Ga", 0.0009, 0.8343, 0.0536], ["Ga", 0.0008, 0.3344, 0.0539], ["N", 0.0, 0.5, 0.0669], ["N", 0.1667, 0.8333, 0.0669], ["N", 0.0, 0.0, 0.0669], ["N", 0.1667, 0.3333, 0.0669], ["N", 0.3333, 0.6667, 0.0669], ["N", 0.3333, 0.1667, 0.0669], ["N", 0.5, 0.5, 0.0669], ["N", 0.6667, 0.8333, 0.0669], ["N", 0.5, 0.0, 0.0669], ["N", 0.6667, 0.3333, 0.0669], ["N", 0.8333, 0.6667, 0.0669], ["N", 0.8333, 0.1667, 0.0669], ["Ga", 0.0, 0.5, 0.1073], ["Ga", 0.1667, 0.8333, 0.1073], ["Ga", 0.0, 0.0, 0.1073], ["Ga", 0.1667, 0.3333, 0.1073], ["Ga", 0.3333, 0.6667, 0.1073], ["Ga", 0.3333, 0.1667, 0.1073], ["Ga", 0.5, 0.5, 0.1073], ["Ga", 0.6667, 0.8333, 0.1073], ["Ga", 0.5, 0.0, 0.1073], ["Ga", 0.6667, 0.3333, 0.1073], ["Ga", 0.8333, 0.6667, 0.1073], ["Ga", 0.8333, 0.1667, 0.1073], ["N", 0.1667, 0.6667, 0.1206], ["N", 0.3333, 1.0, 0.1206], ["N", 0.1667, 0.1667, 0.1206], ["N", 0.3333, 0.5, 0.1206], ["N", 0.5, 0.8333, 0.1206], ["N", 0.5, 0.3333, 0.1206], ["N", 0.6667, 0.6667, 0.1206], ["N", 0.8333, 1.0, 0.1206], ["N", 0.6667, 0.1667, 0.1206], ["N", 0.8333, 0.5, 0.1206], ["N", 0.0, 0.8333, 0.1206], ["N", 1.0, 0.3333, 0.1206], ["Ga", 0.1667, 0.6667, 0.161], ["Ga", 0.3333, 1.0, 0.161], ["Ga", 0.1667, 0.1667, 0.161], ["Ga", 0.3333, 0.5, 0.161], ["Ga", 0.5, 0.8333, 0.161], ["Ga", 0.5, 0.3333, 0.161], ["Ga", 0.6667, 0.6667, 0.161], ["Ga", 0.8333, 1.0, 0.161], ["Ga", 0.6667, 0.1667, 0.161], ["Ga", 0.8333, 0.5, 0.161], ["Ga", 0.0, 0.8333, 0.161], ["Ga", 1.0, 0.3333, 0.161], ["N", 0.0, 0.5, 0.1742], ["N", 0.1667, 0.8333, 0.1742], ["N", 0.0, 0.0, 0.1742], ["N", 0.1667, 0.3333, 0.1742], ["N", 0.3333, 0.6667, 0.1742], ["N", 0.3333, 0.1667, 0.1742], ["N", 0.5, 0.5, 0.1742], ["N", 0.6667, 0.8333, 0.1742], ["N", 0.5, 0.0, 0.1742], ["N", 0.6667, 0.3333, 0.1742], ["N", 0.8333, 0.6667, 0.1742], ["N", 0.8333, 0.1667, 0.1742], ["Ga", 0.0, 0.5, 0.2147], ["Ga", 0.1667, 0.8333, 0.2147], ["Ga", 0.0, 0.0, 0.2147], ["Ga", 0.1667, 0.3333, 0.2147], ["Ga", 0.3333, 0.6667, 0.2147], ["Ga", 0.3333, 0.1667, 0.2147], ["Ga", 0.5, 0.5, 0.2147], ["Ga", 0.6667, 0.8333, 0.2147], ["Ga", 0.5, 0.0, 0.2147], ["Ga", 0.6667, 0.3333, 0.2147], ["Ga", 0.8333, 0.6667, 0.2147], ["Ga", 0.8333, 0.1667, 0.2147], ["N", 0.1667, 0.6667, 0.2279], ["N", 0.3333, 1.0, 0.2279], ["N", 0.1667, 0.1667, 0.2279], ["N", 0.3333, 0.5, 0.2279], ["N", 0.5, 0.8333, 0.2279], ["N", 0.5, 0.3333, 0.2279], ["N", 0.6667, 0.6667, 0.2279], ["N", 0.8333, 1.0, 0.2279], ["N", 0.6667, 0.1667, 0.2279], ["N", 0.8333, 0.5, 0.2279], ["N", 0.0, 0.8333, 0.2279], ["N", 1.0, 0.3333, 0.2279], ["H", 0.3333, 1.0, 0.249], ["H", 0.1667, 0.1667, 0.249], ["H", 0.3333, 0.5, 0.249], ["H", 0.5, 0.8333, 0.249], ["H", 0.6667, 0.6667, 0.249], ["H", 0.6667, 0.1667, 0.249], ["H", 0.8333, 0.5, 0.249], ["H", 0.0, 0.8333, 0.249], ["H", 1.0, 0.3333, 0.249], ["O", 0.4457, 0.7042, 0.7537], ["O", 0.9054, 0.3546, 0.9211], ["B", 0.5917, 0.2915, 0.6662], ["Si", 0.2103, 0.6927, 0.8589], ["Si", 0.4871, 0.7994, 0.7265], ["O", 0.825, 0.8641, 0.924], ["O", 0.2152, 0.6305, 0.6709], ["O", 0.4652, 0.2855, 0.6678], ["O", 0.039, 0.8309, 0.9159], ["O", 0.7495, 0.1313, 0.6984], ["O", 0.9533, 0.8873, 0.7731], ["O", 0.6809, 0.6756, 0.6632], ["Si", 0.2441, 0.1828, 0.7346], ["O", 0.367, 0.2257, 0.8778], ["O", 0.9109, 0.0597, 0.6873], ["O", 0.3112, 0.8695, 0.6099], ["O", 0.156, 0.2946, 0.9639], ["O", 0.1206, 0.9813, 0.8678], ["O", 0.1709, 0.2691, 0.746], ["O", 0.1659, 0.1464, 0.8336], ["O", 0.8761, 0.4879, 0.7451], ["O", 0.0012, 0.9059, 0.6675], ["O", 0.5855, 0.4728, 0.7536], ["O", 0.426, 0.1524, 0.7878], ["O", 0.6894, 0.9812, 0.7849], ["Si", 0.3477, 0.6616, 0.6505], ["B", 0.4099, 0.6029, 0.7729], ["O", 0.458, 0.9263, 0.9056], ["O", 0.5419, 0.0223, 0.8134], ["O", 0.6787, 0.328, 0.6886], ["Si", 0.0212, 0.009, 0.8465], ["O", 0.7076, 0.0896, 0.9216], ["Si", 0.8663, 0.3625, 0.7648], ["O", 0.8547, 0.284, 0.6565], ["O", 0.5108, 0.6012, 0.789], ["O", 0.9203, 0.8635, 0.7185], ["O", 0.2957, 0.607, 0.6198], ["O", 0.3758, 0.7421, 0.8669], ["Si", 0.6587, 0.7756, 0.9307], ["O", 0.7676, 0.4864, 0.9298], ["O", 0.5456, 0.2015, 0.9113], ["Si", 0.3561, 0.1792, 0.6454], ["B", 0.0784, 0.7437, 0.9032], ["O", 0.6109, 0.0416, 0.6224], ["B", 0.9591, 0.4088, 0.8565], ["O", 0.1104, 0.2883, 0.6164], ["O", 0.1518, 0.0944, 0.7081], ["O", 0.8597, 0.1562, 0.6151], ["Si", 0.2069, 0.6334, 0.7045], ["O", 0.5558, 0.526, 0.6175], ["B", 0.5129, 0.4285, 0.7289], ["O", 0.9281, 0.8773, 0.8263], ["O", 0.4043, 0.2942, 0.7271], ["Si", 0.8598, 0.203, 0.9333], ["O", 0.8447, 0.0204, 0.744], ["Si", 0.8095, 0.106, 0.8569], ["O", 0.9731, 0.1589, 0.9249], ["Si", 0.5547, 0.6316, 0.6852], ["O", 0.6522, 0.9848, 0.8679], ["Si", 0.9187, 0.4956, 0.9334], ["O", 0.618, 0.4482, 0.9734], ["Si", 0.516, 0.8552, 0.8841], ["O", 0.5733, 0.7633, 0.7039], ["O", 0.2129, 0.8589, 0.9645], ["O", 0.2757, 0.4984, 0.7749], ["Si", 0.0768, 0.9976, 0.6409], ["O", 0.6297, 0.2855, 0.8257], ["O", 0.1389, 0.9175, 0.6219], ["O", 0.032, 0.6146, 0.9138], ["O", 0.837, 0.2059, 0.9657], ["O", 0.3357, 0.1464, 0.9683], ["B", 0.9552, 0.5145, 0.7218], ["O", 0.1983, 0.146, 0.6523], ["Si", 0.3845, 0.2099, 0.911], ["B", 0.5914, 0.9403, 0.6433], ["O", 0.7659, 0.6445, 0.795], ["O", 0.7827, 0.1186, 0.8242], ["O", 0.8642, 0.4312, 0.8422], ["Si", 0.999, 0.9844, 0.6959], ["O", 0.3701, 0.0768, 0.8392], ["O", 0.7542, 0.2062, 0.7546], ["Si", 0.7488, 0.222, 0.6299], ["O", 0.465, 0.829, 0.6493], ["O", 0.9855, 0.0358, 0.6187], ["Si", 0.6814, 0.6741, 0.6291], ["O", 0.4854, 0.0291, 0.9567], ["Si", 0.8579, 0.8811, 0.7473], ["O", 0.3811, 0.2196, 0.6136], ["B", 0.1701, 0.803, 0.8076], ["Si", 0.2659, 0.1151, 0.8554], ["Si", 0.6224, 0.4744, 0.9391], ["O", 0.7071, 0.7451, 0.7518], ["O", 0.5779, 0.9588, 0.7361], ["O", 0.348, 0.0244, 0.6487], ["O", 0.8306, 0.6973, 0.6174], ["Si", 0.8024, 0.2886, 0.6876], ["O", 0.1604, 0.7743, 0.8802], ["O", 0.6599, 0.8023, 0.6175], ["B", 0.7712, 0.3642, 0.8212], ["O", 0.8013, 0.3433, 0.6057], ["B", 0.3018, 0.0439, 0.7782], ["O", 0.2501, 0.9146, 0.7906], ["O", 0.8244, 0.3846, 0.7951], ["O", 0.9114, 0.0424, 0.8613], ["B", 0.6694, 0.0386, 0.8079], ["O", 0.4775, 0.3645, 0.9259], ["O", 0.9311, 0.405, 0.7048], ["O", 0.6259, 0.8315, 0.9595], ["Si", 0.3208, 0.0111, 0.9527], ["O", 0.9786, 0.5248, 0.9643], ["O", 0.237, 0.0676, 0.7566], ["Si", 0.7184, 0.0455, 0.7539], ["O", 0.8859, 0.7407, 0.9636], ["O", 0.206, 0.5028, 0.7215], ["O", 0.3435, 0.7779, 0.7135], ["B", 0.7862, 0.0519, 0.682], ["B", 0.2723, 0.9352, 0.6284], ["O", 0.0705, 0.6393, 0.7161], ["O", 0.4146, 0.5793, 0.6668], ["O", 0.909, 0.2719, 0.8662], ["Si", 0.9491, 0.8537, 0.9393], ["Si", 0.9184, 0.7845, 0.7996], ["O", 0.5459, 0.517, 0.707], ["O", 0.0957, 0.5208, 0.8604], ["Si", 0.494, 0.1378, 0.8167], ["O", 0.5741, 0.7741, 0.9033], ["O", 0.0177, 0.3747, 0.763], ["O", 0.3076, 0.038, 0.921], ["Si", 0.5529, 0.0698, 0.9221], ["O", 0.6188, 0.6172, 0.9371], ["O", 0.0406, 0.0118, 0.9572], ["Si", 0.1114, 0.1782, 0.9403], ["O", 0.2285, 0.2042, 0.9192], ["O", 0.2248, 0.757, 0.8277], ["O", 0.7054, 0.9792, 0.6602], ["Si", 0.1669, 0.4118, 0.7502], ["B", 0.9901, 0.1709, 0.6186], ["O", 0.0281, 0.7305, 0.8041], ["Si", 0.6443, 0.6127, 0.7726], ["O", 0.6216, 0.2491, 0.6421]]}, "structure_after_r2scan": {"lattice_angstrom": [[9.567, 5.524, 0.0], [-9.567, 5.524, 0.0], [0.0, 0.0, 48.395]], "sites_fractional": [["Ga", 0.9871, 0.4884, 0.577], ["Ga", 0.1769, 0.8373, 0.5795], ["Ga", 0.0002, 0.9981, 0.5774], ["Ga", 0.1679, 0.3323, 0.58], ["Ga", 0.33, 0.659, 0.5841], ["Ga", 0.341, 0.173, 0.5777], ["Ga", 0.5081, 0.5014, 0.5811], ["Ga", 0.6654, 0.8286, 0.5804], ["Ga", 0.4895, 0.9887, 0.5825], ["Ga", 0.6742, 0.3321, 0.5786], ["Ga", 0.8333, 0.6703, 0.5802], ["Ga", 0.8303, 0.1647, 0.5773], ["N", 0.1618, 0.6593, 0.5686], ["N", 0.336, 0.0049, 0.5649], ["N", 0.1683, 0.1659, 0.5662], ["N", 0.3355, 0.4966, 0.5681], ["N", 0.4948, 0.8267, 0.5686], ["N", 0.5104, 0.3384, 0.5658], ["N", 0.6688, 0.668, 0.5651], ["N", 0.8324, 0.9965, 0.566], ["N", 0.6567, 0.1536, 0.5663], ["N", 0.8333, 0.506, 0.5653], ["N", 0.0055, 0.8339, 0.5671], ["N", 0.0003, 0.331, 0.5654], ["Ga", 0.167, 0.6659, 0.527], ["Ga", 0.3346, 0.0012, 0.5257], ["Ga", 0.1673, 0.1669, 0.5259], ["Ga", 0.3344, 0.5002, 0.5273], ["Ga", 0.4992, 0.8326, 0.5275], ["Ga", 0.5021, 0.3353, 0.526], ["Ga", 0.6667, 0.6667, 0.526], ["Ga", 0.8322, 0.9983, 0.5259], ["Ga", 0.6637, 0.1639, 0.5261], ["Ga", 0.8328, 0.5015, 0.5255], ["Ga", 0.0005, 0.8327, 0.5264], ["Ga", 0.0007, 0.3331, 0.5254], ["N", 0.0, 0.5, 0.5129], ["N", 0.1667, 0.8333, 0.5129], ["N", 0.0, 0.0, 0.5129], ["N", 0.1667, 0.3333, 0.5129], ["N", 0.3333, 0.6667, 0.5129], ["N", 0.3333, 0.1667, 0.5129], ["N", 0.5, 0.5, 0.5129], ["N", 0.6667, 0.8333, 0.5129], ["N", 0.5, 0.0, 0.5129], ["N", 0.6667, 0.3333, 0.5129], ["N", 0.8333, 0.6667, 0.5129], ["N", 0.8333, 0.1667, 0.5129], ["Ga", 0.0, 0.5, 0.4724], ["Ga", 0.1667, 0.8333, 0.4724], ["Ga", 0.0, 0.0, 0.4724], ["Ga", 0.1667, 0.3333, 0.4724], ["Ga", 0.3333, 0.6667, 0.4724], ["Ga", 0.3333, 0.1667, 0.4724], ["Ga", 0.5, 0.5, 0.4724], ["Ga", 0.6667, 0.8333, 0.4724], ["Ga", 0.5, 0.0, 0.4724], ["Ga", 0.6667, 0.3333, 0.4724], ["Ga", 0.8333, 0.6667, 0.4724], ["Ga", 0.8333, 0.1667, 0.4724], ["N", 0.1667, 0.6667, 0.4592], ["N", 0.3333, 1.0, 0.4592], ["N", 0.1667, 0.1667, 0.4592], ["N", 0.3333, 0.5, 0.4592], ["N", 0.5, 0.8333, 0.4592], ["N", 0.5, 0.3333, 0.4592], ["N", 0.6667, 0.6667, 0.4592], ["N", 0.8333, 1.0, 0.4592], ["N", 0.6667, 0.1667, 0.4592], ["N", 0.8333, 0.5, 0.4592], ["N", 0.0, 0.8333, 0.4592], ["N", 1.0, 0.3333, 0.4592], ["Ga", 0.1667, 0.6667, 0.4188], ["Ga", 0.3333, 1.0, 0.4188], ["Ga", 0.1667, 0.1667, 0.4188], ["Ga", 0.3333, 0.5, 0.4188], ["Ga", 0.5, 0.8333, 0.4188], ["Ga", 0.5, 0.3333, 0.4188], ["Ga", 0.6667, 0.6667, 0.4188], ["Ga", 0.8333, 1.0, 0.4188], ["Ga", 0.6667, 0.1667, 0.4188], ["Ga", 0.8333, 0.5, 0.4188], ["Ga", 0.0, 0.8333, 0.4188], ["Ga", 1.0, 0.3333, 0.4188], ["N", 0.0, 0.5, 0.4055], ["N", 0.1667, 0.8333, 0.4055], ["N", 0.0, 0.0, 0.4055], ["N", 0.1667, 0.3333, 0.4055], ["N", 0.3333, 0.6667, 0.4055], ["N", 0.3333, 0.1667, 0.4055], ["N", 0.5, 0.5, 0.4055], ["N", 0.6667, 0.8333, 0.4055], ["N", 0.5, 0.0, 0.4055], ["N", 0.6667, 0.3333, 0.4055], ["N", 0.8333, 0.6667, 0.4055], ["N", 0.8333, 0.1667, 0.4055], ["Ga", 0.0, 0.5, 0.3651], ["Ga", 0.1667, 0.8333, 0.3651], ["Ga", 0.0, 0.0, 0.3651], ["Ga", 0.1667, 0.3333, 0.3651], ["Ga", 0.3333, 0.6667, 0.3651], ["Ga", 0.3333, 0.1667, 0.3651], ["Ga", 0.5, 0.5, 0.3651], ["Ga", 0.6667, 0.8333, 0.3651], ["Ga", 0.5, 0.0, 0.3651], ["Ga", 0.6667, 0.3333, 0.3651], ["Ga", 0.8333, 0.6667, 0.3651], ["Ga", 0.8333, 0.1667, 0.3651], ["N", 0.1667, 0.6667, 0.3519], ["N", 0.3333, 1.0, 0.3519], ["N", 0.1667, 0.1667, 0.3519], ["N", 0.3333, 0.5, 0.3519], ["N", 0.5, 0.8333, 0.3519], ["N", 0.5, 0.3333, 0.3519], ["N", 0.6667, 0.6667, 0.3519], ["N", 0.8333, 1.0, 0.3519], ["N", 0.6667, 0.1667, 0.3519], ["N", 0.8333, 0.5, 0.3519], ["N", 0.0, 0.8333, 0.3519], ["N", 1.0, 0.3333, 0.3519], ["H", 0.3333, 1.0, 0.3308], ["H", 0.1667, 0.1667, 0.3308], ["H", 0.3333, 0.5, 0.3308], ["H", 0.5, 0.8333, 0.3308], ["H", 0.6667, 0.6667, 0.3308], ["H", 0.6667, 0.1667, 0.3308], ["H", 0.8333, 0.5, 0.3308], ["H", 0.0, 0.8333, 0.3308], ["H", 1.0, 0.3333, 0.3308], ["Ga", 0.9915, 0.4962, 0.9987], ["Ga", 0.1685, 0.8339, 0.0009], ["Ga", 0.0044, 0.0006, 0.9983], ["Ga", 0.1636, 0.3288, 0.0002], ["Ga", 0.3346, 0.6673, 0.0052], ["Ga", 0.3302, 0.1646, 0.0048], ["Ga", 0.5127, 0.4953, 0.0003], ["Ga", 0.6656, 0.8348, 0.9966], ["Ga", 0.5003, 0.0068, 0.9978], ["Ga", 0.6604, 0.3443, 0.0009], ["Ga", 0.8393, 0.6735, 0.9984], ["Ga", 0.8349, 0.172, 0.0009], ["N", 0.1646, 0.6628, 0.0127], ["N", 0.3366, 0.9973, 0.0149], ["N", 0.1615, 0.1641, 0.0147], ["N", 0.3397, 0.4997, 0.0108], ["N", 0.5009, 0.8389, 0.0118], ["N", 0.4935, 0.3292, 0.017], ["N", 0.669, 0.6719, 0.012], ["N", 0.8343, 0.0004, 0.0111], ["N", 0.6632, 0.1724, 0.0121], ["N", 0.8309, 0.5047, 0.0137], ["N", 0.0049, 0.838, 0.0138], ["N", 0.0031, 0.339, 0.0139], ["Ga", 0.1645, 0.6659, 0.0537], ["Ga", 0.3344, 0.9992, 0.0542], ["Ga", 0.1647, 0.1653, 0.0542], ["Ga", 0.3343, 0.498, 0.0534], ["Ga", 0.5022, 0.8365, 0.0534], ["Ga", 0.4997, 0.3329, 0.0556], ["Ga", 0.6679, 0.6682, 0.0527], ["Ga", 0.8342, 0.9997, 0.0524], ["Ga", 0.6652, 0.1675, 0.053], ["Ga", 0.833, 0.5011, 0.0535], ["Ga", 0.0004, 0.8345, 0.0535], ["Ga", 0.0005, 0.3348, 0.0536], ["N", 0.0, 0.5, 0.0669], ["N", 0.1667, 0.8333, 0.0669], ["N", 0.0, 0.0, 0.0669], ["N", 0.1667, 0.3333, 0.0669], ["N", 0.3333, 0.6667, 0.0669], ["N", 0.3333, 0.1667, 0.0669], ["N", 0.5, 0.5, 0.0669], ["N", 0.6667, 0.8333, 0.0669], ["N", 0.5, 0.0, 0.0669], ["N", 0.6667, 0.3333, 0.0669], ["N", 0.8333, 0.6667, 0.0669], ["N", 0.8333, 0.1667, 0.0669], ["Ga", 0.0, 0.5, 0.1073], ["Ga", 0.1667, 0.8333, 0.1073], ["Ga", 0.0, 0.0, 0.1073], ["Ga", 0.1667, 0.3333, 0.1073], ["Ga", 0.3333, 0.6667, 0.1073], ["Ga", 0.3333, 0.1667, 0.1073], ["Ga", 0.5, 0.5, 0.1073], ["Ga", 0.6667, 0.8333, 0.1073], ["Ga", 0.5, 0.0, 0.1073], ["Ga", 0.6667, 0.3333, 0.1073], ["Ga", 0.8333, 0.6667, 0.1073], ["Ga", 0.8333, 0.1667, 0.1073], ["N", 0.1667, 0.6667, 0.1206], ["N", 0.3333, 1.0, 0.1206], ["N", 0.1667, 0.1667, 0.1206], ["N", 0.3333, 0.5, 0.1206], ["N", 0.5, 0.8333, 0.1206], ["N", 0.5, 0.3333, 0.1206], ["N", 0.6667, 0.6667, 0.1206], ["N", 0.8333, 1.0, 0.1206], ["N", 0.6667, 0.1667, 0.1206], ["N", 0.8333, 0.5, 0.1206], ["N", 0.0, 0.8333, 0.1206], ["N", 1.0, 0.3333, 0.1206], ["Ga", 0.1667, 0.6667, 0.161], ["Ga", 0.3333, 1.0, 0.161], ["Ga", 0.1667, 0.1667, 0.161], ["Ga", 0.3333, 0.5, 0.161], ["Ga", 0.5, 0.8333, 0.161], ["Ga", 0.5, 0.3333, 0.161], ["Ga", 0.6667, 0.6667, 0.161], ["Ga", 0.8333, 1.0, 0.161], ["Ga", 0.6667, 0.1667, 0.161], ["Ga", 0.8333, 0.5, 0.161], ["Ga", 0.0, 0.8333, 0.161], ["Ga", 1.0, 0.3333, 0.161], ["N", 0.0, 0.5, 0.1742], ["N", 0.1667, 0.8333, 0.1742], ["N", 0.0, 0.0, 0.1742], ["N", 0.1667, 0.3333, 0.1742], ["N", 0.3333, 0.6667, 0.1742], ["N", 0.3333, 0.1667, 0.1742], ["N", 0.5, 0.5, 0.1742], ["N", 0.6667, 0.8333, 0.1742], ["N", 0.5, 0.0, 0.1742], ["N", 0.6667, 0.3333, 0.1742], ["N", 0.8333, 0.6667, 0.1742], ["N", 0.8333, 0.1667, 0.1742], ["Ga", 0.0, 0.5, 0.2147], ["Ga", 0.1667, 0.8333, 0.2147], ["Ga", 0.0, 0.0, 0.2147], ["Ga", 0.1667, 0.3333, 0.2147], ["Ga", 0.3333, 0.6667, 0.2147], ["Ga", 0.3333, 0.1667, 0.2147], ["Ga", 0.5, 0.5, 0.2147], ["Ga", 0.6667, 0.8333, 0.2147], ["Ga", 0.5, 0.0, 0.2147], ["Ga", 0.6667, 0.3333, 0.2147], ["Ga", 0.8333, 0.6667, 0.2147], ["Ga", 0.8333, 0.1667, 0.2147], ["N", 0.1667, 0.6667, 0.2279], ["N", 0.3333, 1.0, 0.2279], ["N", 0.1667, 0.1667, 0.2279], ["N", 0.3333, 0.5, 0.2279], ["N", 0.5, 0.8333, 0.2279], ["N", 0.5, 0.3333, 0.2279], ["N", 0.6667, 0.6667, 0.2279], ["N", 0.8333, 1.0, 0.2279], ["N", 0.6667, 0.1667, 0.2279], ["N", 0.8333, 0.5, 0.2279], ["N", 0.0, 0.8333, 0.2279], ["N", 1.0, 0.3333, 0.2279], ["H", 0.3333, 1.0, 0.249], ["H", 0.1667, 0.1667, 0.249], ["H", 0.3333, 0.5, 0.249], ["H", 0.5, 0.8333, 0.249], ["H", 0.6667, 0.6667, 0.249], ["H", 0.6667, 0.1667, 0.249], ["H", 0.8333, 0.5, 0.249], ["H", 0.0, 0.8333, 0.249], ["H", 1.0, 0.3333, 0.249], ["O", 0.4445, 0.705, 0.7549], ["O", 0.8855, 0.3565, 0.9206], ["B", 0.5919, 0.2864, 0.667], ["Si", 0.2116, 0.6972, 0.8595], ["Si", 0.4881, 0.7976, 0.7273], ["O", 0.8181, 0.8612, 0.923], ["O", 0.2173, 0.6321, 0.6713], ["O", 0.4648, 0.2798, 0.6684], ["O", 0.0357, 0.8348, 0.9159], ["O", 0.7685, 0.1329, 0.7001], ["O", 0.9553, 0.8861, 0.7735], ["O", 0.6799, 0.672, 0.6633], ["Si", 0.2461, 0.1811, 0.7347], ["O", 0.3617, 0.2295, 0.8782], ["O", 0.9232, 0.0573, 0.686], ["O", 0.3254, 0.8757, 0.6091], ["O", 0.1469, 0.296, 0.964], ["O", 0.1203, 0.9821, 0.8672], ["O", 0.1659, 0.2641, 0.7438], ["O", 0.1643, 0.1509, 0.8337], ["O", 0.8768, 0.4871, 0.7451], ["O", 0.0085, 0.8972, 0.668], ["O", 0.5906, 0.473, 0.7538], ["O", 0.4293, 0.1563, 0.7881], ["O", 0.6857, 0.9812, 0.7852], ["Si", 0.35, 0.6612, 0.6513], ["B", 0.4117, 0.5997, 0.773], ["O", 0.4531, 0.936, 0.9048], ["O", 0.5466, 0.0304, 0.8146], ["O", 0.6728, 0.3103, 0.69], ["Si", 0.0205, 0.0134, 0.8467], ["O", 0.6972, 0.0917, 0.9234], ["Si", 0.8685, 0.3627, 0.7649], ["O", 0.8541, 0.2788, 0.6573], ["O", 0.5135, 0.5997, 0.7891], ["O", 0.9228, 0.8621, 0.7189], ["O", 0.2978, 0.6091, 0.6203], ["O", 0.3772, 0.7475, 0.8674], ["Si", 0.6542, 0.7821, 0.9316], ["O", 0.7584, 0.501, 0.928], ["O", 0.5391, 0.2099, 0.9138], ["Si", 0.3589, 0.1734, 0.6456], ["B", 0.0742, 0.7469, 0.903], ["O", 0.6167, 0.044, 0.6253], ["B", 0.961, 0.415, 0.8564], ["O", 0.1138, 0.2812, 0.6161], ["O", 0.1608, 0.0885, 0.7078], ["O", 0.8637, 0.1509, 0.6159], ["Si", 0.209, 0.6352, 0.705], ["O", 0.5538, 0.5238, 0.6174], ["B", 0.5164, 0.4271, 0.7294], ["O", 0.9239, 0.8843, 0.8263], ["O", 0.4061, 0.294, 0.7278], ["Si", 0.8499, 0.2096, 0.9337], ["O", 0.8462, 0.0185, 0.7446], ["Si", 0.812, 0.1111, 0.8574], ["O", 0.9631, 0.1654, 0.9251], ["Si", 0.5547, 0.6272, 0.6857], ["O", 0.6545, 0.9927, 0.869], ["Si", 0.9046, 0.5006, 0.9325], ["O", 0.6113, 0.4446, 0.9726], ["Si", 0.5151, 0.8636, 0.8846], ["O", 0.5709, 0.756, 0.7049], ["O", 0.1997, 0.8623, 0.9641], ["O", 0.2802, 0.4892, 0.7739], ["Si", 0.0789, 0.9871, 0.6409], ["O", 0.6332, 0.2933, 0.826], ["O", 0.1441, 0.9082, 0.6219], ["O", 0.022, 0.6159, 0.9131], ["O", 0.8354, 0.2209, 0.9663], ["O", 0.3268, 0.1494, 0.9681], ["B", 0.9573, 0.5172, 0.7219], ["O", 0.1998, 0.1377, 0.6515], ["Si", 0.3761, 0.2151, 0.9114], ["B", 0.5956, 0.9413, 0.6457], ["O", 0.7687, 0.6454, 0.7957], ["O", 0.7869, 0.1164, 0.8245], ["O", 0.8693, 0.4396, 0.8417], ["Si", 0.0071, 0.9798, 0.6961], ["O", 0.3724, 0.0857, 0.8394], ["O", 0.7579, 0.2062, 0.7545], ["Si", 0.7485, 0.219, 0.631], ["O", 0.4681, 0.8282, 0.6503], ["O", 0.9888, 0.0279, 0.6188], ["Si", 0.6805, 0.6706, 0.6295], ["O", 0.4734, 0.0272, 0.957], ["Si", 0.8599, 0.8797, 0.7478], ["O", 0.3869, 0.2087, 0.6136], ["B", 0.1727, 0.8088, 0.8089], ["Si", 0.2643, 0.1193, 0.8553], ["Si", 0.6116, 0.48, 0.9389], ["O", 0.709, 0.7439, 0.7521], ["O", 0.5825, 0.9585, 0.7357], ["O", 0.3519, 0.0194, 0.6495], ["O", 0.8288, 0.6914, 0.6176], ["Si", 0.8055, 0.2846, 0.6887], ["O", 0.1607, 0.7785, 0.8808], ["O", 0.6622, 0.8002, 0.6175], ["B", 0.7744, 0.3703, 0.8211], ["O", 0.8025, 0.3343, 0.6055], ["B", 0.3039, 0.0472, 0.779], ["O", 0.2516, 0.9186, 0.7915], ["O", 0.8253, 0.3844, 0.7949], ["O", 0.9143, 0.0484, 0.8627], ["B", 0.6712, 0.0409, 0.8084], ["O", 0.4663, 0.3736, 0.9252], ["O", 0.9333, 0.4114, 0.704], ["O", 0.6322, 0.8476, 0.9602], ["Si", 0.311, 0.0136, 0.9526], ["O", 0.9614, 0.5274, 0.9638], ["O", 0.2375, 0.0694, 0.7575], ["Si", 0.7203, 0.0449, 0.7542], ["O", 0.8786, 0.7458, 0.9637], ["O", 0.2078, 0.5036, 0.7213], ["O", 0.3464, 0.779, 0.7138], ["B", 0.7974, 0.0505, 0.683], ["B", 0.2811, 0.9324, 0.6286], ["O", 0.0735, 0.6425, 0.7166], ["O", 0.4148, 0.5758, 0.6671], ["O", 0.9085, 0.2775, 0.8661], ["Si", 0.9433, 0.8554, 0.9389], ["Si", 0.9188, 0.7879, 0.8006], ["O", 0.5502, 0.5123, 0.7068], ["O", 0.0974, 0.5257, 0.8608], ["Si", 0.4976, 0.1451, 0.8172], ["O", 0.5675, 0.7817, 0.9049], ["O", 0.0206, 0.3766, 0.7626], ["O", 0.3004, 0.0418, 0.9209], ["Si", 0.5437, 0.0742, 0.9229], ["O", 0.6047, 0.6223, 0.9399], ["O", 0.0309, 0.0143, 0.9568], ["Si", 0.1008, 0.1806, 0.9401], ["O", 0.2173, 0.2046, 0.9191], ["O", 0.2291, 0.7626, 0.8285], ["O", 0.7067, 0.9734, 0.6628], ["Si", 0.1676, 0.4087, 0.7496], ["B", 0.9932, 0.165, 0.6193], ["O", 0.0302, 0.738, 0.8064], ["Si", 0.6476, 0.6119, 0.773], ["O", 0.6279, 0.2581, 0.6421]]}, "definitions": "The barrier for holes is the channel's valence edge less the insulator's, and that for electrons is the insulator's conduction edge less the channel's. By our own rule, the glass's valence edge passes over one filled level for every 20 anions, which in oxides usually puts it 0.2 to 0.7 eV under the highest, and with nitrogen can put it further. Its conduction edge passes over up to as many empty levels that are spread over fewer than ten atoms.", "run_times": ["r²SCAN and HSE06 on the channel's crystal (4 atoms): 11 s on 16 vCPUs (Intel Xeon).", "melt, quench and vibrations of the glass with PET-MAD, 6 runs (114 atoms): 1,410 to 1,624 s each on 4 vCPUs (Intel Xeon).", "r²SCAN relaxation of the glass in the DFT code, 6 runs (114 atoms): 111 to 487 s each on 16 vCPUs (AMD EPYC, Intel Xeon).", "levels of the glass in the DFT code, once with HSE06 and twice with dielectric-dependent PBE0, 6 runs (114 atoms): 190 to 343 s each on 16 vCPUs (AMD EPYC).", "melt and quench of the insulator on the channel with PET-MAD, 10 runs (308 atoms): 949 to 1,938 s each on 16 vCPUs (AMD EPYC, Intel Xeon).", "r²SCAN relaxation of the stack in the DFT code, 10 runs (398 atoms): 405 to 682 s each on 16 vCPUs (AMD EPYC, Intel Xeon)."]}